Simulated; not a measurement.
{"formula": "Sr2CdWO6", "space_group": "P2_1/c", "property": "elastic stiffness", "method": {"name": "r²SCAN, from the stresses under strains of about 1% with the atoms relaxed, at 0 K", "program": "dft", "known_error": "In our tests of r²SCAN on semiconductors and insulators without moments, the bulk modulus was typically 6% from the measured one (167 crystals), and the shear modulus 4%, mostly too high (57)."}, "notes": ["The constants are the independent ones, in Voigt's notation, with x along a and y in the plane of a and b.", "The first three moduli are a polycrystal's, as Hill's means of Reuss's and Voigt's bounds, and they give the sound speeds and the Debye temperature. The hydrostatic bulk modulus is a single crystal's, in the limit of zero pressure. The minimum conductivity is Cahill's estimate of what vibrations alone would carry in the same solid fully disordered, at high temperature, and isn't the crystal's.", "An elastically stable crystal can still have unstable vibrations.", "The values leave out spin–orbit coupling.", "The remaining notes are on the crystal's structure and ground state.", "In a wide-gap oxide of Ti, V, Nb, Ta, Mo or W, the gap in r²SCAN is typically 0 to 15% below the measured edge of absorption, by our tests.", "With spin–orbit coupling a gap in r²SCAN is usually too narrow, so it needn't be nearer the real one than the gap without."], "structure": {"cell": {"a": 5.734, "b": 5.853, "c": 9.958, "beta": 125.19}, "sites": [["Sr", "4e", 0.2394, 0.0436, 0.7486], ["Cd", "2a", 0, 0, 0], ["W", "2d", 0.5, 0, 0.5], ["O", "4e", 0.1907, 0.187, 0.4609], ["O", "4e", 0.2702, 0.7314, 0.4531], ["O", "4e", 0.3536, 0.0266, 0.2718]], "relaxed_in": "r²SCAN", "starting_structure": "a calculated one from the Materials Project"}, "values": {"bulk_modulus_GPa": 137, "shear_modulus_GPa": 55.4, "young_modulus_GPa": 146, "poisson_ratio": 0.32, "elastically_stable": true, "elastic_constants_GPa": {"C11": 206, "C12": 108, "C13": 102, "C22": 195, "C23": 99.0, "C33": 212, "C44": 67.4, "C55": 59.5, "C66": 52.3, "C15": 1.8, "C25": -7.2, "C35": 9.8, "C46": -3.4}, "density_g_per_cm3": 6.9, "hydrostatic_bulk_modulus_GPa": 137, "bulk_modulus_bounds_GPa": [137, 137], "shear_modulus_bounds_GPa": [54.7, 56.2], "universal_anisotropy_index": 0.14, "bulk_over_shear_modulus": 2.47, "young_moduli_along_x_y_z_GPa": [133, 124, 145], "linear_compressibilities_along_x_y_z_per_TPa": [2.3, 2.64, 2.38], "longitudinal_sound_speed_km_per_s": 5.52, "transverse_sound_speed_km_per_s": 2.83, "mean_sound_speed_km_per_s": 3.17, "debye_temperature_K": 395, "minimum_lattice_thermal_conductivity_W_per_m_K": 1.1}, "ground_state": {"method": "r²SCAN", "program": "dft", "energy_above_hull_meV_per_atom": 0, "magnetic_order": "none"}, "run_times": {"this_property": ["r²SCAN relaxation in a fixed cell for the elastic constants, 3 runs (20 atoms, 72 k-points): from 9 s (2 steps) to 23 s (5 steps) on 16 vCPUs (AMD EPYC), summing to 49 s.", "r²SCAN relaxation in a fixed cell for the elastic constants, 6 runs (20 atoms, 72 k-points): from 35 s to 1.7 min (both of those: 5 steps) on 4 vCPUs, summing to 5.3 min.", "Together these used 34 vCPU-minutes."]}}